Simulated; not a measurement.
{"property": "capture of carriers at a defect's level", "host": "monoclinic HfO₂", "formula": "HfO2", "space_group": "P2_1/c", "defect": "Sc on a site of Hf next to Sr on a site of Hf", "symbol": "Sc_Hf–Sr_Hf", "level": "(-1/-2)", "series": ["Capture at the levels of Sc_Hf–Sr_Hf in monoclinic HfO₂", "Capture at the (-1/-2) level of Sc_Hf in monoclinic HfO₂, alone and with a neighbouring defect", "Capture at the (-1/-2) level of Sr_Hf in monoclinic HfO₂, alone and with a neighbouring defect"], "method": "Every value is calculated by DFT, and not measured, in our plane-wave PAW DFT code. Each is under its method's name: the screened hybrid HSE06; DD-r²SCAN, which is r²SCAN with a share of 1/ε∞ = 0.22 of unscreened exact exchange; the middle-range hybrid HISS; or plain r²SCAN, whose gap is too narrow. The cell has 144 sites, on r²SCAN's lattice, with one mean-value k-point and smooth cutoffs centred on 510 eV (HSE06 and HISS) and 540 eV (DD-r²SCAN and r²SCAN). Each charge's start came from a search of many sites, shapes and spins in r²SCAN and HSE06, on an earlier build. HSE06 relaxed those starts. To find two states that a downhill path joins, one charge's structure is then given the other charge and relaxed. Each method relaxed both states at those spins, and followed each along the line through the minima, with closed shells kept unpolarised. Lower electronic states were searched for at both minima's structures, and not at the other points. The points take a looser SCF tolerance than the default, which moved a test's energy by under 0.2 meV. Where the carrier leaves its orbital on the defect, the difference of the two curves is extended as a straight line. Levels have Kumagai and Oba's correction (Phys. Rev. B 89, 195205), and count from that method's own band edges. The ions beyond the cell are added, as a second vibration that a point charge displaces, to the relaxation energies, Huang–Rhys factors, light, barriers and cross-sections. Cross-sections follow Alkauskas, Yan and Van de Walle (Phys. Rev. B 90, 075202), on each method's anharmonic curves. All take HSE06's electron–phonon coupling with the bands within 26 meV of the edge, uncorrected for the cell's charge, and a point charge's Sommerfeld factor at HSE06's harmonic mean mass. That analysis is by our own code. There is no spin–orbit coupling, dispersion term, vibrational entropy or narrowing of the gap by vibrations.", "lab_check": {"result": "This kind missed most of the marks that were set before it was compared with measurements. Only its levels passed. The figures are HSE06's, mostly for Si, Ge and GaN, and no gate oxide or silicon nitride was checked.", "levels": "Passed in HSE06 and DD-r²SCAN, and missed in the other two. 55 of 57 were found, and missed by 0.13 eV on average (10% of the gap), and by up to 0.67. DD-r²SCAN's missed by 0.13, HISS's by 0.18 and r²SCAN's by 0.28. Differences within a host missed by 0.14 eV, which is 90% of their mean size, though those over 0.2 eV had the right sign in 93% of pairs. The only three in oxides (Ga₂O₃ and ZnO) were all about 0.4 eV too shallow (34 to 71% of their depth). HSE06's gaps of GaN and AlN are 8% too narrow, and the other hybrids' 5 to 16% too wide. Oxides' gaps may be further off.", "relaxation_energies": "Missed. 20 were too large by 0.17 eV on average (53% of the measured mean), as an offset and not a factor, and the other hybrids' were larger still. In GaN about 0.07 eV of that comes from how the measured ones are defined. Changes within a host were good to 28%, and those over 0.1 eV had the right sign in 96% of pairs. Ten phonon energies were 37% too low, largely as they leave out the ions beyond the cell.", "light": "Missed. All 16 energies were too low, by 0.45 eV on average (17%; DD-r²SCAN's missed by 12% and HISS's by 11%) and by up to 1.3 in ZnO, though changes over 0.2 eV within a host all had the right sign. Ten widths in GaN were within 11% on average, but their order was unreliable.", "cross_sections": "Missed badly. 30 of 44 got a value. The 16 that release under three times their relaxation energy were off by a median factor of 10, and by up to 10⁵. The other 14 were off by a median factor of about 6,000, and by up to 10¹⁰ or more, nearly all too low, as were all 7 at attractive centres.", "barriers": "Missed. The cross-sections' own had a value for only 11, which missed by 0.02 eV on average, or as much as their size. Of the 16 classical barriers on the curves, 8 were under 0.1 eV, and the rest were 0.12 to 2.3 eV. So a high barrier or a small cross-section here doesn't show that the real capture is slow."}, "known_error": "A random sample, of 69 levels of 25 defects, was repeated in HSE06 in a cell about twice as large, at one k-point. In gaps over 2 eV the levels moved by 0.3% of the gap on average, the relaxation energies by 1.5% of their mean and the barriers by 5% of theirs. In narrower gaps those were 1.3%, 7% and 27%, the last mostly in a few cases. Cross-sections typically moved under twofold, but at worst by over 10⁵ (in Ge). By the later, fuller set of those repeats, about one in nine distances between the minima, and one in seven Huang–Rhys factors, moved by 10% or more. Searching 26 crossings in all coordinates changed their barriers by about 20% of their mean, and lowered 5 by over 0.1 eV. In a small cell, VASP's HSE06 repeated 172 sums of the two relaxation energies to 0.3% of their mean in the wider gaps, and to 0.5% in the narrower. In one more it ended in another electronic state, and was 55% higher. A barrier that rests on an extended curve is rough. Searching 61 defects again, with three times the random moves, found a lower state at 7 of their 183 stable charges (4%).", "definitions": "Q is the mass-weighted distance along the straight line from the higher charge's minimum (x = 0) to the lower's (x = 1). A charge's relaxation energy is its energy at the other's structure above its own minimum. Its phonon energy is from the cell's curvature along Q about that minimum, and its Huang–Rhys factor counts the phonons in its relaxation. A barrier on the curves is the least classical energy at which the two states meet, with the carrier at its band's edge. Tunnelling or a crossing off the line can make a real activation energy far lower, and a repulsive centre's field adds to it. Marcus's is (released − λ)²/4λ, for the mean relaxation energy λ, where the two are within twofold. A capture is inverted if it releases more than the final charge's relaxation energy. Light's energies are vertical ones, between the level and that band's edge. They're given where they lie in the gap and both charges keep the carrier on the defect, and don't show that it glows. A width is at half height, for a Gaussian. It takes one vibration along the line for all those in the cell, and so is narrower than they would give wherever soft and stiff ones both take part. A cross-section is for direct capture by many phonons alone, into one final structure, and is the coefficient over √(3kT/m), with the density-of-states mass. It leaves out capture through excited or hydrogen-like states, other vibrations, Auger capture and light, so a real one can be far larger. The carrier is taken to be in its band, though many oxides trap holes by themselves. A host's atom between the sites, with an empty site beside it, has sometimes just swung aside by about 1 Å, with its bonds whole. A small v is a vacancy.", "notes_with_values_in_HSE06_unless_they_name_another_method": ["In this host HSE06 traps a hole with no defect, about 0.11 eV from its band's edge. So a defect binds one only by as much as its level is deeper than that.", "Some of these results are doubtful; see the notes after them."], "band_gap_eV": {"HSE06": 5.72, "DD-r²SCAN": 6.58, "HISS": 6.58, "r²SCAN": 4.59}, "level_above_valence_band_eV": {"HSE06": 1.73, "DD-r²SCAN": 2.01, "HISS": 2.31, "r²SCAN": 0.73}, "distance_between_the_minima_u½Å": {"HSE06": 3.97, "DD-r²SCAN": 4.06, "HISS": 4.15, "r²SCAN": 4.12}, "longest_move_of_an_atom_Å": {"HSE06": 0.5, "DD-r²SCAN": 0.5, "HISS": 0.54, "r²SCAN": 0.48}, "part_of_each_relaxation_energy_from_ions_beyond_the_cell_eV": 0.28, "states": [{"charge": -1, "net_spin_μB": 0, "structure_in_HSE06": "One O lies between the sites, with 1 O at 1.46 Å, 1 Sc at 2.06 Å, 2 Hf at 2.11 to 2.82 Å and 1 Sr at 2.74 Å. One Sc lies 0.40 Å from a 7-fold site of Hf, with 7 O at 1.98 to 2.69 Å. One Sr lies 0.36 Å from a 7-fold site of Hf, with 7 O at 2.26 to 2.74 Å. A 3-fold site of O is empty, 1.04 Å from the O, 2.38 Å from the Sc and 1.72 Å from the Sr.", "relaxation_energy_eV": {"HSE06": 2.32, "DD-r²SCAN": 2.45, "HISS": 3.0, "r²SCAN": 1.24}, "phonon_energy_meV": {"HSE06": 58, "DD-r²SCAN": 56, "HISS": 60, "r²SCAN": 50}, "Huang_Rhys_factor": {"HSE06": 39.0, "DD-r²SCAN": 42.0, "HISS": 49.0, "r²SCAN": 22.0}}, {"charge": -2, "net_spin_μB": 1, "structure_in_HSE06": "One Sc lies on a 7-fold site of Hf, with 7 O at 2.02 to 2.60 Å. One Sr lies on a 7-fold site of Hf, with 7 O at 2.27 to 2.51 Å. Those two atoms are 3.84 Å apart.", "relaxation_energy_eV": {"HSE06": 4.17, "DD-r²SCAN": 4.31, "HISS": 4.6, "r²SCAN": 3.83}, "phonon_energy_meV": {"HSE06": 37, "DD-r²SCAN": 36, "HISS": 36, "r²SCAN": 33}, "Huang_Rhys_factor": {"HSE06": 110.0, "DD-r²SCAN": 120.0, "HISS": 120.0, "r²SCAN": 110.0}}], "electron_capture": {"reaction": "Sc_Hf–Sr_Hf(-1) + e⁻ → Sc_Hf–Sr_Hf(-2)", "centre": "repulsive", "energy_released_eV": {"HSE06": 3.99, "DD-r²SCAN": 4.57, "HISS": 4.26, "r²SCAN": 3.85}, "barrier_rests_on_an_extended_curve_in": "DD-r²SCAN", "barrier_on_the_curves_eV": {"HSE06": 0.0, "DD-r²SCAN": 0.01, "HISS": 0.01, "r²SCAN": 0.0}, "Marcus's_barrier_eV": {"HSE06": 0.04, "DD-r²SCAN": 0.11, "HISS": 0.01}, "emitted_light_eV": {"DD-r²SCAN": 0.27}, "no_cross_section": "No usable electron–phonon coupling was obtained."}, "hole_capture": {"reaction": "Sc_Hf–Sr_Hf(-2) + h⁺ → Sc_Hf–Sr_Hf(-1)", "centre": "attractive", "energy_released_eV": {"HSE06": 1.73, "DD-r²SCAN": 2.01, "HISS": 2.31, "r²SCAN": 0.73}, "barrier_on_the_curves_eV": {"DD-r²SCAN": 0.06, "HISS": 0.09}, "Marcus's_barrier_eV": {"HSE06": 0.18, "DD-r²SCAN": 0.14, "HISS": 0.15}, "absorbed_light_that_frees_the_carrier_eV": {"DD-r²SCAN": 6.31, "r²SCAN": 4.56}, "doubts_on_the_cross_section": "An attractive centre often captures much faster through its hydrogen-like states.", "direct_multiphonon_cross_section_at_300_K_cm²": {"HSE06": 1e-15, "DD-r²SCAN": 7.4e-15, "HISS": 1.8e-15, "r²SCAN": 4.5e-17}, "its_range_among_the_hybrids_in_decades": 0.9, "in_HSE06": {"coupling_eV_per_u½Å": 0.0055, "coupling_taken_at": "Sc_Hf–Sr_Hf(-1)", "Sommerfeld_factor_at_300_K": 30.0, "coefficient_at_300_K_cm³_per_s": 6.8e-09, "cross_section_cm²": {"150 K": 5.2e-16, "450 K": 1.6e-15}, "its_activation_energy_near_300_K_eV": 0.03}}, "agreement_between_methods": {"the_level_lies": {"in the gap's lower half": "HSE06, DD-r²SCAN, HISS and r²SCAN"}, "the_lower_barrier_on_the_curves_is": {"the electron's": "HSE06, DD-r²SCAN, HISS and r²SCAN"}, "the_electron's_capture_is": {"not inverted": "HSE06 and HISS", "inverted": "DD-r²SCAN and r²SCAN"}, "the_hole's_capture_is": {"not inverted": "HSE06, DD-r²SCAN, HISS and r²SCAN"}, "range_of_λ_among_the_hybrids_as_percent_of_its_mean": 16}, "atoms_in_HSE06": {"orbital_that_takes_the_carrier": "By Löwdin's projections at x = 0.4 and one k-point, which can make like atoms differ, it has 44% on O1 (mostly p) and 42% on O2 (mostly p), and 1% on the half of the atoms that is furthest from the defect.", "bonds_and_near_distances_that_change_most_Å_from_-1_to_-2": ["O1–O2 1.458 → 2.100", "O1–Sr1 2.737 → 2.381", "O5–Sr1 3.234 → 3.490", "O1–Hf2 2.822 → 3.002", "Hf3–O2 2.302 → 2.138", "O4–Sc1 2.014 → 2.112"], "columns": "atom | place at x = 0, in Å from the defect's middle | move to x = 1, in Å | moments at x = 0 and 1, in μB | Bader charges likewise", "nearest_atoms": ["O1 | -0.80 0.08 -0.56 | 0.40 0.20 0.21 | 0.00 0.54 | -0.74 -1.03", "Sc1 | -1.01 -1.52 0.72 | -0.01 0.13 -0.12 | 0.00 0.00 | 2.15 2.16", "Sr1 | 1.64 1.14 0.09 | 0.11 0.08 -0.02 | 0.00 0.03 | 1.62 1.60", "O2 | -2.09 -0.02 -1.23 | -0.15 -0.06 -0.05 | 0.00 0.38 | -0.77 -1.16", "O3 | 0.82 -2.25 0.73 | -0.03 -0.02 0.01 | 0.00 0.00 | -1.37 -1.37", "O4 | -2.15 -2.86 1.71 | 0.02 0.03 -0.03 | 0.00 0.00 | -1.40 -1.41", "O5 | -0.14 -0.46 2.27 | -0.07 -0.08 0.09 | 0.00 0.01 | -1.38 -1.37", "Hf1 | -0.55 1.06 -2.41 | -0.04 -0.07 0.12 | 0.00 0.00 | 2.72 2.73", "O6 | -1.71 -2.67 -0.96 | 0.02 -0.02 -0.01 | 0.00 0.00 | -1.42 -1.42", "O7 | -2.60 -0.12 1.47 | -0.01 0.01 0.00 | 0.00 0.00 | -1.42 -1.42", "O8 | 0.67 3.06 0.78 | 0.02 0.04 -0.01 | 0.00 0.00 | -1.35 -1.35", "O9 | 2.70 -0.25 1.59 | -0.01 0.00 0.00 | 0.00 0.00 | -1.40 -1.40", "O10 | 1.10 2.03 -2.07 | -0.01 0.00 -0.01 | 0.00 0.00 | -1.35 -1.35", "O11 | 3.09 -0.32 -1.22 | 0.03 -0.01 -0.02 | 0.00 0.00 | -1.40 -1.40", "Hf2 | -3.20 1.42 0.08 | 0.03 -0.05 -0.04 | 0.00 0.00 | 2.76 2.77", "Hf3 | -2.78 -1.72 -2.62 | 0.00 0.04 0.02 | 0.00 0.02 | 2.75 2.76"]}, "curves_in_HSE06": {"columns": "x | Q in u½Å | the cell's energy in eV above its own minimum, of Sc_Hf–Sr_Hf(-1) | of Sc_Hf–Sr_Hf(-2). Brackets mark a point that the curve leaves out, as one charge's electrons are changing their state there or before it, and a dash one that wasn't obtained.", "points": ["-0.50 | -2.00 | 2.657 | –", "-0.40 | -1.57 | 1.447 | –", "-0.28 | -1.11 | 0.635 | –", "-0.18 | -0.70 | 0.226 | (4.534)", "0.00 | 0.00 | 0.000 | 3.882", "0.20 | 0.79 | 0.197 | 2.339", "0.40 | 1.59 | 0.649 | 1.183", "0.60 | 2.38 | 1.191 | 0.474", "0.80 | 3.17 | 1.680 | 0.108", "1.00 | 3.97 | 2.034 | 0.000", "1.22 | 4.85 | (2.304) | 0.114", "1.52 | 6.03 | (2.616) | 0.567", "1.84 | 7.30 | – | 1.379", "2.18 | 8.64 | – | 2.671"]}, "host_crystal": {"primitive_cell_Å": ["5.1136 0.0000 -0.0068", "0.0000 5.1816 0.0000", "-0.8647 0.0000 5.2237"], "supercell_matrix": [[-1, 2, -1], [1, 2, 1], [2, -1, -1]], "nearest_image_Å": 12.4, "means_over_directions_in_r²SCAN": {"optical_permittivity": 4.55, "static_permittivity": 17.6, "mean_longitudinal_optical_phonon_meV": 83}, "masses_of_one_band_and_valley_in_HSE06": {"electron": {"density_of_states": 1.6, "harmonic_mean": 1.3}, "hole": {"density_of_states": 3.1, "harmonic_mean": 2.7}}}, "notes_on_the_results": {"notes_with_values_in_HSE06_unless_they_name_another_method": ["At the other charge's structure Sc_Hf–Sr_Hf(-1) has a lower electronic state than the one whose values are given: by 0.63 eV in HSE06 (net spin 2 μB), 0.74 eV in DD-r²SCAN (net spin 0 μB), 0.74 eV in HISS (net spin 2 μB) and 0.46 eV in r²SCAN (net spin 2 μB).", "Sc_Hf–Sr_Hf(-2) is never the lowest charge (a negative U), by at least 0.02 eV: -1 and -3 are equal at 1.71 eV from the valence band's edge.", "In r²SCAN the relaxation energy of Sc_Hf–Sr_Hf(-1) is from a calculated point that the curves leave out, where the carrier has partly spread. The extended curve passes above it, at 1.37 eV, since the spreading lowers that point and the extension can overshoot."]}, "run_times": ["HSE06 relaxation and search for lower electronic states in our DFT code, 3 runs (144 atoms): 34 to 57 s each on one H100.", "HSE06 in our DFT code: both charges' relaxations, the points of both curves, and the searches for lower electronic states (144 atoms): 272 s on one H100.", "HSE06 relaxation of the perfect supercell, and band edges in the primitive cell, in our DFT code (144 atoms): 19 s on one H200.", "HSE06 electron–phonon couplings with the band edges in our DFT code (144 atoms): 69 s on one H100.", "DD-r²SCAN in our DFT code: both charges' relaxations, the points of both curves, and the searches for lower electronic states (144 atoms): 342 s on one H100.", "DD-r²SCAN relaxation of the perfect supercell, and band edges in the primitive cell, in our DFT code (144 atoms): 17 s on one H200.", "HISS in our DFT code: both charges' relaxations, the points of both curves, and the searches for lower electronic states (144 atoms): 369 s on one H100.", "HISS relaxation of the perfect supercell, and band edges in the primitive cell, in our DFT code (144 atoms): 49 s on one H200.", "r²SCAN in our DFT code: both charges' relaxations, the points of both curves, and the searches for lower electronic states (144 atoms): 1,436 s on 32 vCPUs (AMD EPYC 9755).", "r²SCAN relaxation of the perfect supercell, and band edges in the primitive cell, in our DFT code (144 atoms): 20 s on 32 vCPUs (AMD EPYC)."]}